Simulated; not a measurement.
{"film": "amorphous SnO₂", "defect": "one H in an oxygen vacancy", "series": "Single H atoms in oxygen vacancies in amorphous SnO₂, from site to site", "method": "Plane-wave PAW DFT in our DFT code, at the one k-point (¼, ¼, ¼) and at the film's own fixed lattice. r²SCAN found the structures, with the middle of a smooth cutoff at 330 eV in the searches and then at 540 eV. HSE06, DD-PBE0 and HISS are single points at those structures, at 510 eV. DD-PBE0 has 1/ε∞ = 0.259 of exact exchange, by the film's calculated ε∞, and HISS is a double range-separated hybrid. An even number of electrons was relaxed without spin, and then tested for a lower magnetic state in r²SCAN, but in the hybrids only at saddles with a narrow gap. \"HSE06, relaxed\" is no single point, but has each structure converged again in HSE06. At each charge DFT relaxed starting structures about the site, and for a full shell that stayed there a learned potential proposed more. The lowest form at the site was taken, which needn't be the lowest in the cell. Where hops were searched, it then settled, step by step, into any lower minimum that it reaches with its electrons kept, either over less than 0.2 eV or, if that minimum is no hop away, by a way no higher than its lowest hop. Values are for the settled form unless they say otherwise. Only forms with the H on metal were searched, and a hydroxyl beside trapped electrons may lie lower, as one did by 1.1 eV in r²SCAN in a cell of amorphous SnO₂. Further electrons count as the defect's if a metal within 4.2 Å of the H has a good share of them, so their trap may be a new bond beside it. Some starts at −1 moved metals, an O or the H by 1 to 3 Å to make room for one, and how fast such a form arises is unknown. The learned potential followed up only the first round of those starts, and only where that gave a new or lower form. A formation energy has the Fermi level at the conduction edge, counts O from ½O₂ and H from ½H₂ at rest, and has Kumagai and Oba's correction for a charge's images. A level (q/q′) is the Fermi level at which those charges tie. Levels are counted from the same method's conduction edge in the perfect cell, with its atoms at rest, so a negative one is in the gap and a positive one in the band. That edge is at Γ, from a 2×2×2 mesh. Electrons that spread over more than a quarter of the atoms are the band's, and give no value. Atoms' shares and charges, lengths and harmonic wavenumbers are r²SCAN's. A free energy adds the ideal gas and three modes for each atom that comes or goes, and no other change in the film's vibrations or edges. To see whether the glass itself had relaxed, each full shell's form was undone, with any missing O put back in the best of up to 25 holes. A form one hop away wasn't, and may include such a gain. It's the end of one of the lowest few hops, and others may end lower. A metal counts as bonded to O and to H within 2.6 and 2.35 Å for Sn. A bond to O is broken or made if it passes that by 0.15 Å on both sides. Coordinates are in Å from the O, the vacant site, the H or the middle of two H.", "film's_making": "The film is modelled by 6 cubic and periodic cells of 156 atoms, with no surface and no hydrogen of their own. They're fully oxidised (Sn at +4), so no cation dopes them, and they have no carriers. A learned potential cooled each from a melt, at 30 K/ps from 1,900 to 700 K, at no pressure. r²SCAN relaxed the cells to zero pressure, though a cube keeps a shear stress, mostly of 1 to 2 GPa, and aged them: it put a vacancy (neutral, and +2) or a proton at each O, or a hydride beside each metal atom, relaxed, undid that and relaxed again, and kept forms that were over 0.04 eV lower with no O–O or metal–metal bond. A wider search can still find lower ones. A sputtered or ALD film isn't made so, and its structure may differ.", "known_errors": "A random sample of defects was repeated, across some tens of amorphous oxides of In or Sn with various other cations. At the same structures, 34 r²SCAN levels differed in VASP by 0.03 eV, and 70 formation energies by 0.05 (root mean squares; 2 and 4% of the gap). From each method's conduction edge, 136 levels lay on average 0.53 eV higher in r²SCAN than in the RPA with G₀W₀'s edge, and 0.38 higher in HSE06 (20 and 14% of G₀W₀'s gap). DD-PBE0's and HISS's differed from the RPA's by 2 and 4% of it (root mean squares), though their gaps are 19 and 23% wider. None of those was a one-electron level, or that of a hydroxyl's own search. The following tests are of the same methods in amorphous In–Ga–Zn oxides, and not in this film. At 34 sites r²SCAN's search was repeated with twice the effort and another seed. Of their 60 forms, 49 kept their energy within 0.05 eV. Seven came out lower, by up to 0.4 eV (about 30% of r²SCAN's gap), and four higher, by up to 0.75. Forms in five compositions were relaxed again in cells eight times as large, in r²SCAN at the lower cutoff and with no new search. Some bare vacancies then gave their electrons to the band, and fell by 0.4 to 1.5 eV (30% of r²SCAN's gap or more), so the small cell can hold forms that a film wouldn't. They were all three neutral ones whose filled level lay within 0.3 eV of the conduction edge, three of 13 from there to 0.7, and seven of nine at +1 within 0.6, but none of 13 deeper forms. With electrons kept at the defect, 39 levels moved by 0.05 eV (root mean square; 4% of that gap), and 81 formation energies by 0.06, but 20 others, in which more than five atoms move over 0.5 Å, by 0.18 (15%). Those tests were made before starts that rearrange the film were added at −1. With about twice the starts, that form's energy then stayed within 0.05 eV at 11 of 16 sites, fell at two, by up to 0.7 eV (about half of r²SCAN's gap), and rose at three, by up to 0.5. In cells eight times as large, 20 forms with two electrons trapped beside one H were relaxed again too. Five of the nine whose filled level lay over r²SCAN's conduction edge or within 0.3 eV of it gave them to the band, but none of 11 deeper ones. With their electrons kept, their levels moved by 0.05 eV (root mean square; 3% of r²SCAN's gap).", "lab_check": "Nothing that this method gives for defects in this film has been checked against measurements. Against six measured amorphous oxides with Sn or Mg, HSE06's gaps were on average 31% too narrow, and HISS's and DD-PBE0's 12 and 15% off (root mean squares). What follows is of the same method in oxides of In, Ga and Zn alone. We found no measured thermodynamic level or formation energy of this defect in an amorphous film, so those and their trends with composition are unchecked. In crystalline ZnO, r²SCAN makes H on an O site a shallow donor, as is observed. Five of hydrogen's harmonic wavenumbers in crystalline ZnO and In₂O₃ were 5.3% from measured ones in r²SCAN (root mean square, with the stretches' anharmonicity taken out), which just misses our bar of 5%. This defect's two were 8% low and 5% high. HSE06's gap of amorphous InGaZnO₄ is 21% under measured ones, and DD-PBE0's and HISS's are 8 to 9% over.", "cell": {"atoms": "Sn52 O104", "side_Å": 12.57, "film's_density_g/cm³": 6.41}, "site": "cell 5, site 112 (Sn3), an O that was chosen at random, apart from its cell's others", "that_O_in_the_perfect_film": {"its_metals_(and_how_many_O_each_has)": "Sn at 1.97 Å (5 O), Sn at 2.07 Å (6 O), Sn at 2.09 Å (5 O)", "Bader_charge_e": -1.27, "electron's_potential_energy_over_the_mean_at_O_eV": -0.75, "atoms_within_3.5_Å_xyz": "O 0.00 0.00 0.00; Sn 0.53 -1.28 1.40; Sn 1.00 0.17 -1.81; Sn -2.03 0.11 -0.52; O -0.99 -0.26 -2.29; O 1.07 -2.53 -0.06; O -2.33 0.37 1.44; O -0.05 2.29 1.57; O -1.81 2.10 -0.62; O 0.90 2.20 -1.59; O -1.61 -2.44 0.18; O 2.34 -0.53 1.84; O 2.90 0.13 -1.16; Sn -0.02 3.22 -0.12; O 0.13 -0.25 3.28"}, "cell's_gap_eV": {"r²SCAN": 1.01, "HSE06": 2.04, "DD-PBE0": 2.82, "HISS": 3.04, "HSE06, relaxed": 2.14}, "calculated_static_permittivity_in_the_correction": 13.4, "charges": [{"charge": "+1", "starting_structures": "29, of which 1 went to another place or bonding", "hydrogen_is": "H on metal", "hydrogen": [{"nearest_O_Å": 2.357, "its_metals": "Sn at 1.73 Å (5 O), Sn at 1.92 Å (5 O)", "Bader_charge_e": -0.39}], "from_the_chosen_site_Å": 0.7, "film's_change": {"furthest_move": "O by 1.46 Å", "move_over_0.5_Å": "3 O and 1 Sn", "bonds_broken": "1 Sn–O", "bonds_made": "2 Sn–O"}, "atoms_within_3.5_Å_xyz": "H 0.00 0.00 0.00; Sn 1.05 -1.08 0.86; Sn -1.67 0.21 -0.92; O -2.02 0.67 1.02; O 2.32 0.23 -0.63; O 0.41 2.20 0.99; O -0.41 -0.15 -2.58; O -1.32 -2.23 -0.35; O -1.28 2.18 -1.11; O 1.32 -2.47 -0.55; O 0.55 -0.10 2.81; Sn 1.54 0.37 -2.40; O 2.84 -0.68 1.62; O 0.53 -2.62 2.17; Sn 0.58 3.37 -0.56; O 1.43 2.37 -2.12", "H's_wavenumbers_cm⁻¹": [1908, 835, 670], "formation_energy_eV": {"r²SCAN": 3.33, "HSE06": 3.17, "DD-PBE0": 3.52, "HISS": 3.69, "HSE06, relaxed": 3.24}, "of_which_the_images'_correction_in_r²SCAN_eV": 0.06, "a_lower_form_one_hop_away": {"hop": "from H on metal to a hydroxyl", "barrier_in_r²SCAN_eV": 0.29, "formation_energy_eV": {"r²SCAN": 1.3, "HSE06": 0.95, "DD-PBE0": 1.3, "HISS": 1.42, "HSE06, relaxed": 1.06}}, "to_add_for_a_free_energy_eV": {"for its O, against 0.2 bar of O₂": {"100 °C": -0.41}, "for its H, against 0.05 bar of H₂": {"100 °C": 0.33}, "note": "Those two gases can't be in equilibrium together. In H₂, water sets a far lower potential for O, which wasn't calculated."}}, {"charge": "0", "starting_structures": "9, of which 4 gave electrons to the conduction band", "hydrogen_is": "H on metal", "hydrogen": [{"nearest_O_Å": 2.494, "its_metals": "Sn at 1.80 Å (5 O), Sn at 1.94 Å (4 O)", "Bader_charge_e": -0.4}], "trapped_electrons": {"of_the_highest_filled_level": "Sn with 4 O has 28% (and gains 0.52 e)"}, "from_the_chosen_site_Å": 0.38, "film's_change": {"furthest_move": "Sn by 1.23 Å", "move_over_0.5_Å": "2 Sn and 1 O", "bonds_broken": "2 Sn–O", "bonds_made": "3 Sn–O"}, "trapped_electrons'_Kohn–Sham_level_eV": {"r²SCAN": 0.18, "HSE06": -0.3, "DD-PBE0": -1.02, "HISS": -0.86, "HSE06, relaxed": -0.52}, "formation_energy_eV": {"r²SCAN": 4.07, "HSE06": 3.9, "DD-PBE0": 3.93, "HISS": 4.25, "HSE06, relaxed": 3.93}}, {"charge": "−1", "starting_structures": "71, of which 27 gave electrons to the conduction band, 4 trapped their charge elsewhere in the film and 4 went to another place or bonding", "hydrogen_is": "H on metal", "hydrogen": [{"nearest_O_Å": 2.418, "its_metals": "Sn at 1.72 Å (5 O), Sn at 2.10 Å (4 O)", "Bader_charge_e": -0.44}], "trapped_electrons": {"of_the_highest_filled_level": "Sn with 4 O has 15% (and gains 0.65 e), Sn with 4 O has 12% (and gains 0.51 e)", "closest_of_those_metals": "Sn–Sn at 2.95 Å, against 3.49 in the perfect film"}, "from_the_chosen_site_Å": 0.93, "film's_change": {"furthest_move": "O by 0.45 Å", "bonds_made": "1 Sn–O"}, "atoms_within_3.5_Å_xyz": "H 0.00 0.00 0.00; Sn 0.31 0.04 -1.69; Sn -0.69 -1.46 1.35; O 1.24 -0.83 1.90; O 2.29 -0.05 -1.17; O 0.14 2.09 -1.51; O -0.89 1.90 1.61; O -1.73 -0.47 -1.99; O 0.06 -2.76 -0.02; Sn -2.84 -0.14 -0.18; Sn 2.88 -0.47 0.70; Sn -0.75 3.03 0.03; O -2.61 1.84 -0.44; O 0.91 -1.66 -2.75", "H's_wavenumbers_cm⁻¹": [1894, 823, 749], "trapped_electrons'_Kohn–Sham_level_eV": {"r²SCAN": -0.42, "HSE06": -1.03, "DD-PBE0": -1.77, "HISS": -1.67, "HSE06, relaxed": -1.17}, "formation_energy_eV": {"r²SCAN": 4.34, "HSE06": 4.02, "DD-PBE0": 3.71, "HISS": 4.03, "HSE06, relaxed": 3.97}, "of_which_the_images'_correction_in_r²SCAN_eV": 0.1, "to_add_for_a_free_energy_eV": {"for its O, against 0.2 bar of O₂": {"100 °C": -0.41}, "for its H, against 0.05 bar of H₂": {"100 °C": 0.33}, "note": "Those two gases can't be in equilibrium together. In H₂, water sets a far lower potential for O, which wasn't calculated."}}], "level_(+1/−1)_from_the_conduction_edge_eV": {"r²SCAN": 0.51, "HSE06": 0.42, "DD-PBE0": 0.09, "HISS": 0.17, "HSE06, relaxed": 0.37}, "that_level_with_the_lower_forms_one_hop_away_eV": {"r²SCAN": 1.52, "HSE06": 1.53, "DD-PBE0": 1.21, "HISS": 1.31, "HSE06, relaxed": 1.45}, "stable_charge_at_the_conduction_edge,_before_any_hop": {"r²SCAN": "+1", "HSE06": "+1", "DD-PBE0": "+1", "HISS": "+1", "HSE06, relaxed": "+1"}, "those_methods_agree_on_it": true, "formation_energy_of_this_site's_vacancy_with_no_H,_before_any_settling_elsewhere,_by_charge_eV": {"+2": {"r²SCAN": 3.56, "HSE06": 3.83, "DD-PBE0": 4.56, "HISS": 5.29, "HSE06, relaxed": 4.0}, "0": {"r²SCAN": 3.01, "HSE06": 2.63, "DD-PBE0": 2.65, "HISS": 2.82, "HSE06, relaxed": 2.67}}, "energy_of_filling_it_from_H₂,_for_each_H,_with_electrons_at_the_conduction_edge_eV": {"from charge 0 to +1": {"r²SCAN": 0.32, "HSE06": 0.54, "DD-PBE0": 0.87, "HISS": 0.86, "HSE06, relaxed": 0.57}, "from charge +2 to +1": {"r²SCAN": -0.23, "HSE06": -0.66, "DD-PBE0": -1.04, "HISS": -1.6, "HSE06, relaxed": -0.77}}, "notes": ["At charge 0, in r²SCAN, HSE06 and relaxed HSE06, the highest filled level lies over the conduction edge or within 0.6 eV of it, so in a larger cell the band may take its electrons.", "At charge −1, a start whose charge was trapped further off, and so doesn't count as this defect's, lay 0.7 eV lower in the search."], "note_on_the_runs": "A run of rough relaxations has up to four, with the time of all and the steps of the longest.", "run_times": ["rough r²SCAN relaxations of a search, in our DFT code, 45 runs (156 atoms): 55 to 3,026 s each on 4 vCPUs (AMD EPYC, Intel Xeon).", "relaxations with a learned potential, and not DFT, 2 runs (156 atoms): 8 to 13 s each on one shared H100.", "r²SCAN relaxation and single point, in our DFT code, 4 runs (156 atoms): 190 to 733 s each on 8 vCPUs (AMD EPYC, Intel Xeon).", "single points in HSE06, DD-PBE0, HISS, with the search for lower states, in our DFT code, 4 runs (156 atoms): 36 to 71 s each on one H100.", "HSE06 relaxation and single point, in our DFT code, 4 runs (156 atoms): 21 to 40 s each on one H100.", "r²SCAN force constants by finite differences, in our DFT code, 3 runs (156 atoms): 174 to 348 s each on 8 vCPUs (AMD EPYC, Intel Xeon).", "the molecule O₂ in each method, in our DFT code (2 atoms): 82 s on one H200.", "the molecule H₂ in each method, in our DFT code (2 atoms): 61 s on one H200.", "single points in r²SCAN, HSE06, DD-PBE0, HISS, with the search for lower states, in our DFT code (156 atoms): 104 s on one H100.", "single points in HSE06, with the search for lower states, in our DFT code (156 atoms): 41 s on one H100."]}